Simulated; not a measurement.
{"formula": "CaScMg4", "space_group": "F-43m", "property": "relaxed structure and formation energy", "method": {"name": "r²SCAN", "program": "dft", "known_error": "On alloys and other crystals with few anions or none in our tests, it missed measured formation enthalpies by 0.05 eV per atom and volumes by 1.5% on average. Its competing phases and elements may have used any of our builds. Put on one zero, their energies agreed within 0.13 meV per atom in nine of ten, but about one magnetic run in fifty ended in another state."}, "notes": ["A learned potential took the relaxation's first steps, and DFT finished it. No distortion of lower symmetry was looked for, except any that an order of spins or orbitals brings, so the crystal may be unstable against one.", "The hull is built from a list of measured and predicted phases of these elements, in the same method. Most of those were relaxed by a learned potential and then loosely by DFT, which in a few left the potential's cell as it was.", "In our tests the cohesive energies of 22 transition metals missed by 0.4 eV per atom on average, and a compound carries its elements' errors in proportion.", "The states at the Fermi level are averaged over about 0.1 eV.", "The formation energy is relative to fcc Ca, hcp Sc (ferromagnetic in r²SCAN, unlike the real metal; the moments lower that metal by about 40 meV per Sc atom) and hcp Mg.", "Our list of phases has no other structure of this formula, so none was compared."], "structure": {"cell": {"a": 8.499}, "sites": [["Ca", "4a", 0, 0, 0], ["Sc", "4c", 0.25, 0.25, 0.25], ["Mg", "16e", 0.6242, 0.6242, 0.6242]], "relaxed_in": "r²SCAN", "before_relaxation": {"source": "a calculated one from the Alexandria database", "space_group": "F-43m", "cell": {"a": 8.506}, "sites": [["Ca", "4a", 0, 0, 0], ["Sc", "4c", 0.25, 0.25, 0.25], ["Mg", "16e", 0.6242, 0.6242, 0.6242]]}}, "values": {"formation_energy_eV_per_atom": -0.029, "energy_above_hull_meV_per_atom": 55, "cohesive_energy_eV_per_atom": 2.19, "band_gap_eV": 0.0, "states_at_fermi_level_per_eV_per_atom": 0.72, "unenhanced_sommerfeld_coefficient_mJ_per_K2_per_mol_of_atoms": 1.69, "density_g_per_cm3": 1.97, "volume_Å3_per_atom": 25.58, "magnetic_order": "none", "dimensions_of_bonding": 3, "is_polar": false, "nearest_neighbours_Å": {"Mg–Mg": 2.99, "Sc–Mg": 3.52, "Ca–Mg": 3.53}, "neighbours": {"Ca": "12 Mg at 3.53 Å and 4 Sc at 3.68 Å", "Sc": "12 Mg at 3.52 Å and 4 Ca at 3.68 Å", "Mg": "6 Mg (3 at 2.99 and 3 at 3.02 Å), 3 Sc at 3.52 Å and 3 Ca at 3.53 Å [icosahedron]"}, "lowest_mixture_of_other_formulas": [{"formula": "CaMg2", "space_group": "P6_3/mmc", "share_of_atoms": 0.5, "formation_energy_eV_per_atom": -0.131, "structure_is_from": "the Materials Project"}, {"formula": "ScMg3", "space_group": "P6_3/mmc", "share_of_atoms": 0.333, "formation_energy_eV_per_atom": -0.033, "structure_is_from": "the Materials Project"}, {"formula": "ScMg", "space_group": "Pm-3m", "share_of_atoms": 0.167, "formation_energy_eV_per_atom": -0.039, "structure_is_from": "the Materials Project"}], "energy_above_that_mixture_meV_per_atom": 55}, "notes_on_the_results": {"notes": ["No lower state came from starting with parallel or opposed spins."]}, "run_times": {"relaxation_and_ground_state": ["The learned potential PET-MAD, first guess at the structure, which DFT may not use (6 atoms): 13 s on 4 vCPUs (AMD EPYC).", "r²SCAN single point, 7 runs: from 7 s (6 atoms, 6×6×6 k-mesh, light settings) to 29 s (12 atoms, 108 k-points, spin-polarised, light settings) on 4 vCPUs (Intel Xeon), summing to 1.9 min.", "r²SCAN relaxation (6 atoms, 6×6×6 k-mesh, 4 steps): 9 s on 4 vCPUs (AMD EPYC).", "r²SCAN single point with band energies (6 atoms, 7×7×7 k-mesh, bands at 68 k-points): 7 s on 4 vCPUs (AMD EPYC).", "Together these used 9.5 vCPU-minutes."]}}